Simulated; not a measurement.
{"property": "formation energy and charge levels of a defect in a 2D semiconductor or insulator", "host": "monolayer MoTe₂ (2H)", "formula": "MoTe2", "defect": "an adatom of Hf", "symbol": "Hf_ad", "series": ["Adatoms on monolayer MoTe₂, with what is put in changing", "Monolayers with Hf as an adatom, with the host changing"], "method": "Plane-wave PAW DFT in our DFT code, on a free-standing monolayer that repeats only in its plane, with no symmetry and no vibrations. r²SCAN+rVV10 made 152 rough relaxations in a cell of 36 sites at one k-point, from different sites, remade bonds, random moves and net spins, and from the lowest neutral shapes among 120 relaxations in the learned potential PET-MAD and in another. r²SCAN+rVV10 relaxed the lowest few at each charge in the main cell of 108 sites at Γ, and HSE06, which has no dispersion here, relaxed the lowest few of those, and each charge's shape at the next. r²SCAN+rVV10 also tried HSE06's lowest. rev-vdW-DF2 relaxed only r²SCAN+rVV10's lowest, or failing that HSE06's. Each of these three functionals has its own lattice, which is held. Forces were brought under 0.025 eV/Å. The charges from −2 to +2 were tried. The screened hybrid is a single point on HSE06's structure. It is r²SCAN with a share of exact exchange that follows the sheet's calculated screening, from 5% at short range to 100% at long range. Spin–orbit coupling is only in the values that name it, which are single points with any moment along the normal. Each listed charge's lowest state in the main cell was tested by our DFT code's search for lower electronic states. A charged cell is corrected to a lone defect by our own form of the dielectric-slab correction (after Komsa and others, Phys. Rev. X 4, 031044), with r²SCAN+rVV10's static polarisabilities and the far atoms' potentials.", "lab_check_and_known_error": "This kind missed its lab check for levels, sites and ionisation energies, and passed it for the type of doping. The levels were measured by tunnelling in Mo and W dichalcogenides on substrates, while these sheets are free, and are themselves uncertain by 0.1 to 0.35 eV. With spin–orbit shifts added, HSE06's one-electron levels missed 21 measured depths by 0.30 eV on average (14% of the gap, against a mark of 10%), mostly by being shallower, and ordered 87% of clearly different pairs rightly. Its charge transition levels missed 12 by 0.29 eV (15%), the screened hybrid's by 0.27 (14%), and both ordered only 55% rightly. HSE06 had the measured type of doping in 24 of 26 cases, and the site, shape or spin in 10 of 14, some of them measured on thicker crystals, and two hosts' ionisation energies missed by 3% on average. Before doubtful measurements were set aside those were 25 of 29, 10 of 15 and, for three hosts, 6%. No formation energy was checked against a measurement. In r²SCAN+rVV10, and mostly in Mo and W dichalcogenides, a cell about twice as large moved formation energies and levels by 0.02 eV on average (under 1% of the mean energy or gap), though a shallow carrier's can move by 0.2. In that functional VASP repeated 49 formation energies to 0.02 eV on average (0.7% of their mean size), and 99 levels to under 0.01 eV (0.3% of the gap). In 59 cases from across this kind, a search with three times the starts found an HSE06 state that was over 0.1 eV lower (4% of a typical gap) at 10 of 195 charges, by up to 0.85 eV, though at none in a Mo or W dichalcogenide.", "definitions": "A defect counts as named while its guests stay near their sites and no other atom leaves its own by most of a bond. Other defects of the same atoms, such as swaps, weren't searched in full. Charge transition levels are thermodynamic, between the lowest shapes and spins found at each charge, and include the weakly screened energy of charging a sheet in vacuum. Of the band gaps, only the screened hybrid's and G₀W₀'s have that energy too, so a level just beyond another method's edge (a negative depth) can be inside a free sheet's gap. The screened hybrid's depths can be a few tenths of an eV too large, as its gap is mostly wider than G₀W₀'s and lacks spin–orbit coupling. A substrate or a dielectric would narrow the gap, and make donors and acceptors shallower. A carrier spreads over the cell if its mean weight on the outer half of the atoms is over 60% of that on all. A charge that is only such a carrier isn't counted, and a method that doesn't hold a charge has no value for its levels. A defect that is positive at mid-gap acts as a donor, and one that is negative as an acceptor, while a neutral one may still be a deep trap. There two charges are given where a level lies within 0.1 eV, and a neutral defect's spread carrier counts as given up. The screening length is 2π times the in-plane polarisability. One-electron levels are Kohn–Sham eigenvalues above that method's valence band, aligned by the far atoms with no charge correction. They're among the ten bands on either side of the last filled one, less those that spread over the cell. Without spin or spin–orbit coupling each holds two electrons. HSE06's solid reservoirs have r²SCAN+rVV10's cells, which are scaled to its own minimum unless they hold layers, chains or molecules. In a limit that is rich in one of the host's elements, the monolayer sets the other's, and no further compound is considered. A method in which the monolayer is unstable against its elements has no such limits. Heights count from the bent sheet, and nearest atoms are in Å from the defect's middle, with z along the normal. Moments are Hirshfeld's. A small v is a vacancy.", "notes": ["In HSE06 and r²SCAN+rVV10 neutral Hf_ad is metastable, since the same atoms are lower as another defect, which is described at the end. No barrier between them was calculated, and no other neutral value is of that form.", "Hf_ad(0) has another spin within 0.05 eV in HSE06, so its spin is undecided.", "Hf_ad(-1) has another spin within 0.05 eV in HSE06, so its spin is undecided.", "Hf_ad(-1) has opposed moments in HSE06, which favours them, so it may be a broken-symmetry stand-in for the true spin state. Its largest moment is 2.1 μB there, and 2.0 in r²SCAN+rVV10.", "At the charge -2, r²SCAN+rVV10 didn't hold a further electron at the defect, though a run held it with the same atoms as another defect.", "In HSE06 and the screened hybrid the charge -1 is stable over less than 0.15 eV, which is within the method's error."], "host_values": {"lattice_constants_Å": {"HSE06": [3.512], "r²SCAN+rVV10": [3.54], "rev-vdW-DF2": [3.538]}, "bonds_in_HSE06_Å": {"Mo–Te": [2.7]}, "band_gap_eV": {"HSE06": 1.57, "screened hybrid": 1.9, "r²SCAN+rVV10": 1.17, "rev-vdW-DF2": 1.11, "r²SCAN+rVV10 with spin–orbit coupling": 1.04, "G₀W₀ from r²SCAN, on HSE06's structure": 1.67}, "valence_band_from_the_vacuum_eV": {"HSE06": -5.22, "screened hybrid": -5.4, "r²SCAN+rVV10": -5.08, "rev-vdW-DF2": -5.08, "r²SCAN+rVV10 with spin–orbit coupling": -4.95}, "static_screening_length_in_r²SCAN+rVV10_Å": 67.6, "carriers_trapped_by_the_perfect_sheet": {"about": "In the same cells and methods, the sheet with no defect was searched for a pair of holes or of electrons that traps itself, from joined atoms and broken bonds, and in HSE06 for a single carrier, from a few distortions. A positive depth means that they are lower trapped than in the band, and a negative one that the state is metastable. No barrier to trapping was calculated, and none of this was checked against a measurement.", "states": [{"carriers": "an electron", "structure_in_HSE06": "No bond is made or broken. The largest moment is 0.78 μB, on Mo.", "transition": "(0/-1)", "below_the_conduction_band_eV": {"HSE06": -0.06, "screened hybrid": 0.02}}, {"carriers": "two electrons", "structure_in_HSE06": "No bond is made or broken. The largest moment is 0.80 μB, on Mo.", "transition": "(0/-2)", "below_the_conduction_band_eV": {"HSE06": -0.33, "screened hybrid": -0.24}}]}, "formation_energy_eV_per_formula_unit": {"HSE06": -1.0, "r²SCAN+rVV10": -0.66, "rev-vdW-DF2": -0.53}}, "formation_energy_when_neutral_eV": {"caution": "Some of these results are doubtful; see the notes after them.", "from hcp Hf": {"HSE06": 4.52, "r²SCAN+rVV10": 4.53, "rev-vdW-DF2": 4.55}, "notes_on_the_results": {"caution": ["At the charge 0 the same atoms were 4.0 eV lower as another defect, in HSE06, which isn't counted."]}}, "energy_released_as_the_free_neutral_atom_joins_the_sheet_eV": {"HSE06": 1.59, "r²SCAN+rVV10": 2.16, "rev-vdW-DF2": 1.93}, "charge_with_the_Fermi_level_at_mid_gap": {"HSE06": "+1", "screened hybrid": "+1", "r²SCAN+rVV10": "+1", "rev-vdW-DF2": "+1 or 0"}, "charges_stable_within_the_gap": {"HSE06": [1, 0, -1], "screened hybrid": [1, 0, -1]}, "charge_transition_levels": [{"transition": "(+2/+1)", "from_the_vacuum_eV": {"HSE06": -5.43, "screened hybrid": -5.48, "r²SCAN+rVV10": -5.51, "rev-vdW-DF2": -5.57, "r²SCAN+rVV10 with spin–orbit coupling": -5.5}, "above_the_valence_band_eV": {"HSE06": -0.21, "screened hybrid": -0.08, "r²SCAN+rVV10": -0.44, "rev-vdW-DF2": -0.49, "r²SCAN+rVV10 with spin–orbit coupling": -0.55}, "below_the_conduction_band_eV": {"HSE06": 1.78, "screened hybrid": 1.98, "r²SCAN+rVV10": 1.61, "rev-vdW-DF2": 1.6, "r²SCAN+rVV10 with spin–orbit coupling": 1.59}}, {"transition": "(+1/0)", "caution": "Some of these results are doubtful; see the notes after them.", "from_the_vacuum_eV": {"HSE06": -4.33, "screened hybrid": -4.27, "r²SCAN+rVV10": -4.35, "rev-vdW-DF2": -4.45, "r²SCAN+rVV10 with spin–orbit coupling": -4.33}, "above_the_valence_band_eV": {"HSE06": 0.89, "screened hybrid": 1.13, "r²SCAN+rVV10": 0.73, "rev-vdW-DF2": 0.63, "r²SCAN+rVV10 with spin–orbit coupling": 0.61}, "below_the_conduction_band_eV": {"HSE06": 0.68, "screened hybrid": 0.77, "r²SCAN+rVV10": 0.45, "rev-vdW-DF2": 0.48, "r²SCAN+rVV10 with spin–orbit coupling": 0.43}, "notes_on_the_results": {"caution": ["At the charge 0 the same atoms were 4.0 eV lower as another defect, in HSE06, which isn't counted."]}}, {"transition": "(0/-1)", "caution": "Some of these results are doubtful; see the notes after them.", "from_the_vacuum_eV": {"HSE06": -3.74, "screened hybrid": -3.67, "r²SCAN+rVV10": -3.72, "rev-vdW-DF2": -3.8, "r²SCAN+rVV10 with spin–orbit coupling": -3.71}, "above_the_valence_band_eV": {"HSE06": 1.47, "screened hybrid": 1.73, "r²SCAN+rVV10": 1.35, "rev-vdW-DF2": 1.28, "r²SCAN+rVV10 with spin–orbit coupling": 1.23}, "below_the_conduction_band_eV": {"HSE06": 0.1, "screened hybrid": 0.18, "r²SCAN+rVV10": -0.18, "rev-vdW-DF2": -0.18, "r²SCAN+rVV10 with spin–orbit coupling": -0.2}, "notes_on_the_results": {"caution": ["In HSE06 and the screened hybrid the perfect sheet's own level for trapped electrons is deeper than this one or within 0.2 eV of it, so in this step the defect holds them little better, if at all. At the charge 0 the same atoms were 4.0 eV lower as another defect, in HSE06, which isn't counted. At the charge -1 the same atoms were 3.9 eV lower as another defect, in r²SCAN+rVV10's rough search, which isn't counted."]}}], "agreement_of_the_methods": "HSE06, r²SCAN+rVV10 and rev-vdW-DF2 agree on the sign of the formation energy from the elements, and span 0.03 eV, or 1% of the largest. HSE06, screened hybrid, r²SCAN+rVV10 and rev-vdW-DF2 agree on its charge at mid-gap, though a level lies close to there. From the vacuum, the 4 functionals' (+2/+1) levels span 0.14 eV, or 9% of HSE06's gap. From the vacuum, the 4 functionals' (+1/0) levels span 0.18 eV, or 11% of HSE06's gap. From the vacuum, the 4 functionals' (0/-1) levels span 0.13 eV, or 8% of HSE06's gap.", "states": [{"charge": 2, "method": "HSE06", "net_spin_μB": 2, "structure": "One Hf lies 1.72 Å beyond the sheet's outer plane of atoms, in line with a site of Mo along the normal, with 3 Te at 2.75 Å and 1 Mo at 3.47 Å.", "largest_moments_μB": ["Hf 1.48", "Mo 0.14", "Mo 0.05", "Mo 0.05", "Mo 0.05", "Mo 0.05", "Mo 0.05"], "Bader_charges_e": ["Hf +1.26"], "one_electron_levels_in_the_gap_eV": {"HSE06": ["0.88: up, empty, 41% on Hf, 31% on Mo, 28% on Te", "1.31 (×2): up, empty, 40% on Mo, 31% on Hf, 29% on Te", "1.47: up, empty, 80% on Mo, 14% on Te, 6% on Hf", "1.25: down, empty, 47% on Mo, 27% on Te, 26% on Hf", "1.51 (×4): down, empty, 50% on Mo, 34% on Te, 16% on Hf"], "r²SCAN+rVV10 with spin–orbit coupling": ["0.42: empty", "0.77: empty", "0.81: empty", "0.84: empty", "0.97 (×3): empty", "1.03 (×2): empty"]}, "charge_correction_eV": 3.0, "nearest_atoms": ["Hf 0.00 0.00 3.56", "Te 0.00 2.11 1.80", "Te 1.83 -1.06 1.80", "Te -1.83 -1.06 1.80", "Mo 0.00 0.00 0.08"], "next_states_found": [{"higher_by_eV": {"HSE06": 0.15}, "net_spin_μB": 0, "structure": "One Hf lies 1.73 Å beyond the sheet's outer plane of atoms, in line with a site of Mo along the normal, with 3 Te at 2.73 and 2.76 (×2) Å and 1 Mo at 3.48 Å. Its moments are opposed (a broken-symmetry state), so this isn't a true gap between multiplets."}]}, {"charge": 1, "method": "HSE06", "net_spin_μB": 3, "structure": "One Hf lies 1.88 Å beyond the sheet's outer plane of atoms, in line with a site of Mo along the normal, with 3 Te at 2.83 Å and 1 Mo at 3.61 Å.", "largest_moments_μB": ["Hf 1.98", "Mo 0.12", "Mo 0.12", "Mo 0.12", "Mo 0.12", "Mo 0.11", "Mo 0.11"], "Bader_charges_e": ["Hf +0.94"], "one_electron_levels_in_the_gap_eV": {"HSE06": ["0.27 (×2): up, filled, 55% on Hf, 25% on Mo, 20% on Te", "0.50: up, filled, 51% on Hf, 25% on Mo, 25% on Te", "1.53 (×2): up, empty, 44% on Mo, 33% on Te, 23% on Hf", "1.46: down, empty, 64% on Mo, 24% on Te, 12% on Hf"], "r²SCAN+rVV10 with spin–orbit coupling": ["0.09: filled", "0.19: filled", "0.28: filled", "0.98 (×2): empty", "1.02: empty"]}, "charge_correction_eV": 0.75, "nearest_atoms": ["Hf 0.00 0.00 3.71", "Te 0.00 2.10 1.82", "Te 1.82 -1.05 1.82", "Te -1.82 -1.05 1.82", "Mo 0.00 0.00 0.09"], "next_states_found": [{"higher_by_eV": {"HSE06": 0.2}, "net_spin_μB": 1, "structure": "One Hf lies 1.90 Å beyond the sheet's outer plane of atoms, in line with a site of Mo along the normal, with 3 Te at 2.84 Å and 1 Mo at 3.62 Å."}]}, {"charge": 0, "method": "HSE06", "net_spin_μB": 4, "structure": "One Hf lies 1.81 Å beyond the sheet's outer plane of atoms, in line with a site of Mo along the normal, with 3 Te at 2.79 (×2) and 2.83 Å and 1 Mo at 3.57 Å.", "largest_moments_μB": ["Hf 2.00", "Mo 0.94", "Mo 0.66", "Mo -0.24", "Mo 0.14", "Mo 0.13", "Mo -0.13"], "Bader_charges_e": ["Hf +0.89"], "one_electron_levels_in_the_gap_eV": {"HSE06": ["0.38: up, filled, 41% on Hf, 37% on Mo, 23% on Te", "0.43: up, filled, 53% on Hf, 26% on Mo, 21% on Te", "0.48: up, filled, 44% on Hf, 33% on Mo, 22% on Te", "0.69: up, filled, 42% on Mo, 32% on Hf, 25% on Te", "1.54: up, empty, 70% on Mo, 19% on Te, 11% on Hf", "0.12: down, filled, 71% on Mo, 28% on Te"], "r²SCAN+rVV10 with spin–orbit coupling": ["0.29: filled", "0.36: filled", "0.39: filled", "0.72: filled"]}, "nearest_atoms": ["Hf 0.00 0.00 3.64", "Te 0.00 2.04 1.74", "Te 1.78 -1.05 1.75", "Te -1.94 -1.13 1.92", "Mo -0.21 -0.15 0.08"], "next_states_found": [{"higher_by_eV": {"HSE06": 0.0}, "net_spin_μB": 2, "structure": "One Hf lies 1.85 Å beyond the sheet's outer plane of atoms, in line with a site of Mo along the normal, with 3 Te at 2.82 Å and 1 Mo at 3.60 Å. Its moments are opposed (a broken-symmetry state), so this isn't a true gap between multiplets."}, {"higher_by_eV": {"HSE06": 0.1}, "net_spin_μB": 2, "structure": "One Hf lies 1.90 Å beyond the sheet's outer plane of atoms, in line with a site of Mo along the normal, with 3 Te at 2.84 Å and 1 Mo at 3.63 Å. Its moments are opposed (a broken-symmetry state), so this isn't a true gap between multiplets."}]}, {"charge": -1, "method": "HSE06", "net_spin_μB": 5, "structure": "One Hf lies 1.79 Å beyond the sheet's outer plane of atoms, in line with a site of Mo along the normal, with 3 Te at 2.79 (×2) and 2.83 Å and 1 Mo at 3.55 Å.", "largest_moments_μB": ["Hf 2.06", "Mo 1.06", "Mo 0.93", "Mo 0.79", "Mo -0.48", "Mo 0.12", "Te 0.11"], "Bader_charges_e": ["Hf +0.81"], "one_electron_levels_in_the_gap_eV": {"HSE06": ["0.36: up, filled, 41% on Mo, 35% on Hf, 24% on Te", "0.43: up, filled, 43% on Mo, 33% on Hf, 24% on Te", "0.53: up, filled, 56% on Hf, 24% on Mo, 20% on Te", "0.63: up, filled, 47% on Mo, 29% on Hf, 24% on Te", "0.75: up, filled, 51% on Mo, 25% on Hf, 24% on Te", "1.57: up, empty, 69% on Mo, 20% on Te, 11% on Hf", "0.30: down, filled, 68% on Mo, 32% on Te"], "r²SCAN+rVV10 with spin–orbit coupling": ["0.16: filled", "0.29: filled", "0.34: filled", "0.42: filled", "0.66: filled", "0.76: filled", "1.04: empty"]}, "charge_correction_eV": 0.62, "nearest_atoms": ["Hf 0.00 0.00 3.61", "Te 1.75 -1.00 1.67", "Te -0.05 2.08 1.74", "Te -1.99 -1.09 1.92", "Mo -0.30 -0.09 0.07"], "next_states_found": [{"higher_by_eV": {"HSE06": 0.0}, "net_spin_μB": 3, "structure": "One Hf lies 1.81 Å beyond the sheet's outer plane of atoms, in line with a site of Mo along the normal, with 3 Te at 2.81 (×2) and 2.83 Å and 1 Mo at 3.57 Å. Its moments are opposed (a broken-symmetry state), so this isn't a true gap between multiplets."}, {"higher_by_eV": {"HSE06": 0.25}, "net_spin_μB": 1, "structure": "One Hf lies 1.87 Å beyond the sheet's outer plane of atoms, in line with a site of Mo along the normal, with 3 Te at 2.80 and 2.83 (×2) Å and 1 Mo at 3.59 Å. Its moments are opposed (a broken-symmetry state), so this isn't a true gap between multiplets."}]}], "lowest_neutral_shapes_of_the_search": [{"method": "r²SCAN+rVV10, roughly, in the small cell", "above_the_lowest_eV": 0.0, "net_spin_μB": 4, "structure": "One Hf lies 1.78 Å beyond the sheet's outer plane of atoms, in line with a site of Mo along the normal, with 3 Te at 2.78 Å and 1 Mo at 3.54 Å."}, {"method": "r²SCAN+rVV10, roughly, in the small cell", "above_the_lowest_eV": 0.38, "net_spin_μB": 2, "structure": "One Hf lies 0.90 Å beyond the sheet's outer plane of atoms, in line with a site of Mo along the normal, with 3 Te at 2.59 and 2.69 (×2) Å and 1 Mo at 2.70 Å. Of the host's atoms, these have drawn together: Te–Te from 3.54 to 3.13 Å (×2). Of the host's atoms, these have drawn apart: Mo–Te from 2.72 to 3.92 Å."}, {"method": "r²SCAN+rVV10, roughly, in the small cell", "above_the_lowest_eV": 0.43, "net_spin_μB": 2, "structure": "One Hf lies 1.23 Å beyond the sheet's outer plane of atoms, in line with a site of Mo along the normal, with 3 Te at 2.65 (×2) and 2.67 Å and 1 Mo at 2.82 Å."}, {"method": "r²SCAN+rVV10, roughly, in the small cell", "above_the_lowest_eV": 0.48, "net_spin_μB": 0, "structure": "One Hf lies 0.79 Å beyond the sheet's outer plane of atoms, in line with a site of Mo along the normal, with 3 Te at 2.60, 2.67 and 2.69 Å and 1 Mo at 2.63 Å. Of the host's atoms, these have drawn together: Mo–Mo from 3.54 to 3.02 Å and Te–Te from 3.54 to 3.12 Å (×2). Of the host's atoms, these have drawn apart: Mo–Te from 2.72 to 4.02 Å."}], "the_same_neutral_atoms_as_another_defect": {"lower_by_eV": {"HSE06": 3.95, "r²SCAN+rVV10": 3.79}, "method": "HSE06", "net_spin_μB": 0, "structure": "One Mo lies in the sheet's middle plane, in a hollow, with 2 Mo at 2.49 Å, 1 Hf at 2.60 Å and 6 Te at 2.72 (×2) and 2.74 (×4) Å. One Hf lies 0.57 Å sideways from a site of Mo, with 5 Mo at 2.60, 3.12 (×2) and 3.64 (×2) Å and 6 Te at 2.70 (×2) and 3.04 (×4) Å. Of the host's atoms, these have drawn together: Mo–Mo from 3.51 to 3.16 Å (×2)."}, "run_times": ["r²SCAN+rVV10 single point in our DFT code (36 atoms): 14 s on 4 vCPUs (AMD EPYC).", "r²SCAN+rVV10 rough relaxations of the search, up to eight in turn, in our DFT code, 26 runs (37 atoms): 71 to 10,596 s each on 4 vCPUs (AMD EPYC, Intel Xeon).", "relaxations with a learned potential, and not DFT (37 atoms): 11 s on one shared H100.", "relaxations with the learned potential PET-MAD, and not DFT (37 atoms): 64 s on 16 vCPUs (Intel Xeon).", "r²SCAN+rVV10 single point in our DFT code, 6 runs (108 to 109 atoms): 43 to 164 s each on 16 vCPUs (AMD EPYC).", "r²SCAN+rVV10 relaxation in our DFT code, 18 runs (109 atoms): 78 to 4,597 s each on 16 vCPUs (AMD EPYC, Intel Xeon).", "HSE06 single point in our DFT code (108 atoms): 14 s on one H100.", "HSE06 relaxation in our DFT code, 15 runs (109 atoms): 20 to 98 s each on one H200.", "HSE06 relaxation in our DFT code, 2 runs (109 atoms): 14 to 46 s each on one H100.", "r²SCAN+rVV10 search for a lower electronic state in our DFT code, 6 runs (109 atoms): 405 to 552 s each on 16 vCPUs (AMD EPYC, Intel Xeon).", "HSE06 search for a lower electronic state in our DFT code, 5 runs (109 atoms): 51 to 67 s each on one H200.", "screened hybrid single point in our DFT code (108 atoms): 31 s on one H200.", "screened hybrid single point with a search for a lower electronic state in our DFT code, 4 runs (109 atoms): 133 to 174 s each on one H200.", "rev-vdW-DF2 single point in our DFT code (108 atoms): 26 s on 16 vCPUs (AMD EPYC).", "rev-vdW-DF2 relaxation with a search for a lower electronic state in our DFT code, 4 runs (109 atoms): 227 to 502 s each on 16 vCPUs (AMD EPYC).", "r²SCAN+rVV10 spin–orbit single point in our DFT code (108 atoms): 15 s on one H200.", "r²SCAN+rVV10 spin–orbit single point with a search for a lower electronic state in our DFT code, 4 runs (109 atoms): 46 to 67 s each on one H200."]}